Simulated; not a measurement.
{"series": "CH3* → CH2* + H* on tetragonal WSi₂(112)", "what_changes": "the layer that covers the face", "about": "These values are gathered from the members' own records, and the series may have further members that aren't given here. A pair of members is compared in the methods that have both. The methods disagree on it if two put it in opposite orders, each by more than any stated margin, and it's otherwise too close to tell if one is within that margin. Signs are counted likewise. A percentage is null where the mean size is within the margin. Agreement between methods doesn't show that they're right.", "quantities": [{"quantity": "the top above the reactants, in eV", "methods_and_checks": ["Plane-wave PAW DFT. rev-vdW-DF2 made the structures and vibrations, from starts that learned potentials proposed, and r²SCAN+rVV10, optB88-vdW and RPBE are single points on those structures. optB88-vdW is close kin to rev-vdW-DF2, so their agreement shows little. RPBE has no dispersion, so it binds large fragments too weakly, to the slab and to each other. A star marks what is adsorbed. Energies are electronic, with no zero-point energy unless they say so. PET-MAD ran with D3 dispersion. A covered cell keeps its whole layer, and no barrier to getting through that is counted. Against 15 barriers of small molecules on Ru, Rh, Ir and NiAl, derived from measurements (three are those of functionals that match molecular beams, one of them RPBE), the mean absolute error was 0.41 eV (46% of the mean size) in rev-vdW-DF2, 0.50 (55%) in r²SCAN+rVV10, 0.35 (39%) in optB88-vdW and 0.16 (18%) in RPBE. On average rev-vdW-DF2 put the 7 from the gas 0.56 eV (77%) too low, the 5 splittings on the surface 0.29 eV (31%) too low and the 3 recombinations 0.28 eV (22%) too high. In rev-vdW-DF2, 29 differences between them of over 0.2 eV (0.87 on average) were 58% off, and 86% had the right sign. So rev-vdW-DF2 missed our pass mark (0.2 eV and 25%, with differences under 50% off and 85% right in sign). RPBE met it. Trends between faces are barely tested. No measured case had a halogen, a precursor or a large ligand, or was on Mo or a silicide. That check is of clean faces. Among spectators only two values were checked, water's binding among O on Ru and CO's barrier to burning among O on Rh (with 0.44 of a layer, against the measured 0.5), and the mean absolute error was 0.18 eV (20% of the mean size) in rev-vdW-DF2, 0.33 (37%) in r²SCAN+rVV10, 0.18 (21%) in optB88-vdW and 0.27 (30%) in RPBE. These are too few for a pass."], "members": [{"member": "none", "rev-vdW-DF2": 1.54, "r²SCAN+rVV10": 1.56, "optB88-vdW": 1.62, "RPBE": 1.78}, {"member": "CH3*, 6 in the cell, or 4.8 a nm²", "note": "Its own record lists doubts.", "rev-vdW-DF2": 0.5, "r²SCAN+rVV10": 0.44, "optB88-vdW": 0.57, "RPBE": 0.64}], "agreement": {"margin": 0.05, "all methods but RPBE": {"on_each_member's_sign": {"agree": 2, "disagree": 0}, "on_each_pair's_order": {"agree": 1, "disagree": 0}}, "all methods": {"on_each_member's_sign": {"agree": 2, "disagree": 0}, "on_each_pair's_order": {"agree": 1, "disagree": 0}}, "r²SCAN+rVV10 against rev-vdW-DF2": {"on_each_member's_sign": {"agree": 2, "disagree": 0}, "on_each_pair's_order": {"agree": 1, "disagree": 0}, "mean_difference": -0.02, "mean_absolute_difference_as_percent_of_the_mean_size": 3.9, "mean_absolute_difference_in_changes_between_members_as_percent_of_their_mean_size": 7.7}, "optB88-vdW against rev-vdW-DF2": {"on_each_member's_sign": {"agree": 2, "disagree": 0}, "on_each_pair's_order": {"agree": 1, "disagree": 0}, "mean_difference": 0.075, "mean_absolute_difference_as_percent_of_the_mean_size": 7.4, "mean_absolute_difference_in_changes_between_members_as_percent_of_their_mean_size": 1.0}, "RPBE against rev-vdW-DF2": {"on_each_member's_sign": {"agree": 2, "disagree": 0}, "on_each_pair's_order": {"agree": 1, "disagree": 0}, "mean_difference": 0.19, "mean_absolute_difference_as_percent_of_the_mean_size": 18.6, "mean_absolute_difference_in_changes_between_members_as_percent_of_their_mean_size": 9.6}}}]}